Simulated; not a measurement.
{"material": "amorphous Y₀.₆Ge₀.₄O₁.₇ on GaN", "family": "amorphous insulators on GaN and silicon carbide", "design": {"channel": "GaN", "host": "Y", "guest": "Ge", "share": 0.4, "nitrogen": 0}, "what": "one periodic stack of amorphous Y₀.₆Ge₀.₄O₁.₇ and GaN(0001), with two interfaces", "formula": "Ga120Y24Ge16H18N120O77", "method": "Quenched from the melt with the learned potential PET-MAD, and partly relaxed in r²SCAN with the channel's inner planes held. The barriers use this stack's line-up, HSE06 edges for the channel, and dielectric-dependent PBE0 edges for the vibrating glass. The channel is two mirrored halves, whose backs are capped with hydrogen and face each other across a gap.", "check_against_measurements": {"summary": "Barriers for holes were compared with 18 photoemission values from three groups, mostly of simple oxides on GaN. A change of insulator within one group's values was 0.63 eV off, against 1.03 eV for predicting no change, but among the metal oxides alone it was hardly better than predicting no change. Barriers for electrons failed the same check (1.6 eV off, no better than no change), and oxynitrides, the interface's own dipole and the other properties are unchecked.", "properties": {"barrier for holes": {"bar": "missed, with an error in a change of 0.63 eV, where 0.5 was allowed and predicting no change gives 1.03", "least_change_taken_as_resolved": "0.65 eV"}}, "failed": {"barrier for electrons": "an error in a change of 1.63 eV, against a bar of 0.50 and 1.60 for predicting no change"}}, "known_limit": "Against 12 measured cases on GaN and SiC, ten of this method's conduction edges were within about 0.8 eV, as often high as low. MgO's was about 3 eV too low, and that of an oxide of Al and Ti 1.5 eV too high. So a change in the barrier for electrons between insulators was no better than predicting none.", "caveats": ["By our own rule, a cell is partly crystallised if its cations' strongest Bragg peak is over half a perfect crystal's. Glassy ones have 0.15 to 0.4 of it, and some lie between.", "The hybrid's gaps of these glasses can miss those of real films by about 2 eV either way. Silica's is 9.9 eV against a measured 8.9 (Afanas'ev and Stesmans, 2000), and MgO's barriers on GaN are 2.3 eV for holes and 0.1 for electrons, against a measured 1.2 and 2.8 (Supardan and colleagues, 2019)."], "quench_ps": 13.8, "partly_crystallised": false, "strongest_bragg_peak_of_the_cations": 0.285, "barriers_ev": {"electrons": 1.165, "holes": 1.437}, "r2scan_gap_at_one_k_point_ev": 2.413, "largest_force_left_ev_angstrom": 0.074, "structure_from_learned_potential": {"lattice_angstrom": [[9.567, 5.524, 0.0], [-9.567, 5.524, 0.0], [0.0, 0.0, 47.636]], "sites_fractional": [["Ga", 0.0013, 0.4994, 0.5891], ["Ga", 0.1687, 0.8325, 0.5863], ["Ga", 0.9981, 0.9974, 0.5895], ["Ga", 0.165, 0.3304, 0.5894], ["Ga", 0.3326, 0.6679, 0.5897], ["Ga", 0.329, 0.1599, 0.5877], ["Ga", 0.4971, 0.494, 0.5887], ["Ga", 0.659, 0.8291, 0.5917], ["Ga", 0.4964, 0.9963, 0.5895], ["Ga", 0.6653, 0.3314, 0.5873], ["Ga", 0.8314, 0.6622, 0.588], ["Ga", 0.8269, 0.1655, 0.5913], ["N", 0.1665, 0.6646, 0.5748], ["N", 0.3349, 0.9988, 0.5742], ["N", 0.1627, 0.1636, 0.5754], ["N", 0.332, 0.499, 0.5767], ["N", 0.499, 0.8321, 0.5755], ["N", 0.4959, 0.3281, 0.5747], ["N", 0.6631, 0.6648, 0.5764], ["N", 0.8291, 0.9971, 0.5781], ["N", 0.6627, 0.1631, 0.5757], ["N", 0.8343, 0.4977, 0.575], ["N", 0.9977, 0.8306, 0.5755], ["N", 0.9974, 0.3291, 0.5763], ["Ga", 0.1668, 0.666, 0.5342], ["Ga", 0.3345, 0.0003, 0.5338], ["Ga", 0.1659, 0.1664, 0.5345], ["Ga", 0.3331, 0.5001, 0.535], ["Ga", 0.5002, 0.8333, 0.5348], ["Ga", 0.4994, 0.3326, 0.5341], ["Ga", 0.6659, 0.667, 0.535], ["Ga", 0.8323, 0.9996, 0.5358], ["Ga", 0.6663, 0.1657, 0.5347], ["Ga", 0.834, 0.4998, 0.5343], ["Ga", 0.9995, 0.8332, 0.5344], ["Ga", 0.9993, 0.3324, 0.5351], ["N", 0.0, 0.5, 0.521], ["N", 0.1667, 0.8333, 0.521], ["N", 0.0, 0.0, 0.521], ["N", 0.1667, 0.3333, 0.521], ["N", 0.3333, 0.6667, 0.521], ["N", 0.3333, 0.1667, 0.521], ["N", 0.5, 0.5, 0.521], ["N", 0.6667, 0.8333, 0.521], ["N", 0.5, 0.0, 0.521], ["N", 0.6667, 0.3333, 0.521], ["N", 0.8333, 0.6667, 0.521], ["N", 0.8333, 0.1667, 0.521], ["Ga", 0.0, 0.5, 0.48], ["Ga", 0.1667, 0.8333, 0.48], ["Ga", 0.0, 0.0, 0.48], ["Ga", 0.1667, 0.3333, 0.48], ["Ga", 0.3333, 0.6667, 0.48], ["Ga", 0.3333, 0.1667, 0.48], ["Ga", 0.5, 0.5, 0.48], ["Ga", 0.6667, 0.8333, 0.48], ["Ga", 0.5, 0.0, 0.48], ["Ga", 0.6667, 0.3333, 0.48], ["Ga", 0.8333, 0.6667, 0.48], ["Ga", 0.8333, 0.1667, 0.48], ["N", 0.1667, 0.6667, 0.4665], ["N", 0.3333, 1.0, 0.4665], ["N", 0.1667, 0.1667, 0.4665], ["N", 0.3333, 0.5, 0.4665], ["N", 0.5, 0.8333, 0.4665], ["N", 0.5, 0.3333, 0.4665], ["N", 0.6667, 0.6667, 0.4665], ["N", 0.8333, 1.0, 0.4665], ["N", 0.6667, 0.1667, 0.4665], ["N", 0.8333, 0.5, 0.4665], ["N", 0.0, 0.8333, 0.4665], ["N", 1.0, 0.3333, 0.4665], ["Ga", 0.1667, 0.6667, 0.4254], ["Ga", 0.3333, 1.0, 0.4254], ["Ga", 0.1667, 0.1667, 0.4254], ["Ga", 0.3333, 0.5, 0.4254], ["Ga", 0.5, 0.8333, 0.4254], ["Ga", 0.5, 0.3333, 0.4254], ["Ga", 0.6667, 0.6667, 0.4254], ["Ga", 0.8333, 1.0, 0.4254], ["Ga", 0.6667, 0.1667, 0.4254], ["Ga", 0.8333, 0.5, 0.4254], ["Ga", 0.0, 0.8333, 0.4254], ["Ga", 1.0, 0.3333, 0.4254], ["N", 0.0, 0.5, 0.412], ["N", 0.1667, 0.8333, 0.412], ["N", 0.0, 0.0, 0.412], ["N", 0.1667, 0.3333, 0.412], ["N", 0.3333, 0.6667, 0.412], ["N", 0.3333, 0.1667, 0.412], ["N", 0.5, 0.5, 0.412], ["N", 0.6667, 0.8333, 0.412], ["N", 0.5, 0.0, 0.412], ["N", 0.6667, 0.3333, 0.412], ["N", 0.8333, 0.6667, 0.412], ["N", 0.8333, 0.1667, 0.412], ["Ga", 0.0, 0.5, 0.3709], ["Ga", 0.1667, 0.8333, 0.3709], ["Ga", 0.0, 0.0, 0.3709], ["Ga", 0.1667, 0.3333, 0.3709], ["Ga", 0.3333, 0.6667, 0.3709], ["Ga", 0.3333, 0.1667, 0.3709], ["Ga", 0.5, 0.5, 0.3709], ["Ga", 0.6667, 0.8333, 0.3709], ["Ga", 0.5, 0.0, 0.3709], ["Ga", 0.6667, 0.3333, 0.3709], ["Ga", 0.8333, 0.6667, 0.3709], ["Ga", 0.8333, 0.1667, 0.3709], ["N", 0.1667, 0.6667, 0.3575], ["N", 0.3333, 1.0, 0.3575], ["N", 0.1667, 0.1667, 0.3575], ["N", 0.3333, 0.5, 0.3575], ["N", 0.5, 0.8333, 0.3575], ["N", 0.5, 0.3333, 0.3575], ["N", 0.6667, 0.6667, 0.3575], ["N", 0.8333, 1.0, 0.3575], ["N", 0.6667, 0.1667, 0.3575], ["N", 0.8333, 0.5, 0.3575], ["N", 0.0, 0.8333, 0.3575], ["N", 1.0, 0.3333, 0.3575], ["H", 0.3333, 1.0, 0.3361], ["H", 0.1667, 0.1667, 0.3361], ["H", 0.3333, 0.5, 0.3361], ["H", 0.5, 0.8333, 0.3361], ["H", 0.6667, 0.6667, 0.3361], ["H", 0.6667, 0.1667, 0.3361], ["H", 0.8333, 0.5, 0.3361], ["H", 0.0, 0.8333, 0.3361], ["H", 1.0, 0.3333, 0.3361], ["Ga", 0.0095, 0.507, 0.997], ["Ga", 0.174, 0.8385, 0.9982], ["Ga", 0.0072, 0.0061, 0.9997], ["Ga", 0.1704, 0.3371, 0.9995], ["Ga", 0.3404, 0.6687, 0.0002], ["Ga", 0.3361, 0.177, 0.0006], ["Ga", 0.5073, 0.5033, 0.9992], ["Ga", 0.674, 0.8419, 0.0013], ["Ga", 0.5046, 0.0033, 0.0002], ["Ga", 0.6638, 0.3276, 0.0007], ["Ga", 0.8437, 0.6749, 0.9994], ["Ga", 0.8417, 0.1754, 0.0014], ["N", 0.1732, 0.6723, 0.0127], ["N", 0.339, 0.0074, 0.0121], ["N", 0.1686, 0.1711, 0.0142], ["N", 0.3388, 0.501, 0.013], ["N", 0.505, 0.8378, 0.0139], ["N", 0.5035, 0.338, 0.0144], ["N", 0.6747, 0.6742, 0.0129], ["N", 0.8414, 0.0068, 0.0134], ["N", 0.6709, 0.1665, 0.0143], ["N", 0.837, 0.5008, 0.0114], ["N", 0.0088, 0.8403, 0.0131], ["N", 0.0061, 0.3415, 0.0133], ["Ga", 0.1671, 0.6672, 0.0538], ["Ga", 0.3337, 0.0007, 0.0539], ["Ga", 0.1667, 0.1673, 0.0547], ["Ga", 0.3341, 0.4997, 0.0541], ["Ga", 0.5004, 0.8338, 0.0547], ["Ga", 0.5003, 0.3341, 0.0548], ["Ga", 0.6678, 0.6673, 0.0542], ["Ga", 0.8349, 0.001, 0.0546], ["Ga", 0.667, 0.1665, 0.0549], ["Ga", 0.8344, 0.5, 0.0534], ["Ga", 0.0015, 0.8344, 0.0541], ["Ga", 0.0014, 0.3353, 0.0542], ["N", 0.0, 0.5, 0.068], ["N", 0.1667, 0.8333, 0.068], ["N", 0.0, 0.0, 0.068], ["N", 0.1667, 0.3333, 0.068], ["N", 0.3333, 0.6667, 0.068], ["N", 0.3333, 0.1667, 0.068], ["N", 0.5, 0.5, 0.068], ["N", 0.6667, 0.8333, 0.068], ["N", 0.5, 0.0, 0.068], ["N", 0.6667, 0.3333, 0.068], ["N", 0.8333, 0.6667, 0.068], ["N", 0.8333, 0.1667, 0.068], ["Ga", 0.0, 0.5, 0.109], ["Ga", 0.1667, 0.8333, 0.109], ["Ga", 0.0, 0.0, 0.109], ["Ga", 0.1667, 0.3333, 0.109], ["Ga", 0.3333, 0.6667, 0.109], ["Ga", 0.3333, 0.1667, 0.109], ["Ga", 0.5, 0.5, 0.109], ["Ga", 0.6667, 0.8333, 0.109], ["Ga", 0.5, 0.0, 0.109], ["Ga", 0.6667, 0.3333, 0.109], ["Ga", 0.8333, 0.6667, 0.109], ["Ga", 0.8333, 0.1667, 0.109], ["N", 0.1667, 0.6667, 0.1225], ["N", 0.3333, 1.0, 0.1225], ["N", 0.1667, 0.1667, 0.1225], ["N", 0.3333, 0.5, 0.1225], ["N", 0.5, 0.8333, 0.1225], ["N", 0.5, 0.3333, 0.1225], ["N", 0.6667, 0.6667, 0.1225], ["N", 0.8333, 1.0, 0.1225], ["N", 0.6667, 0.1667, 0.1225], ["N", 0.8333, 0.5, 0.1225], ["N", 0.0, 0.8333, 0.1225], ["N", 1.0, 0.3333, 0.1225], ["Ga", 0.1667, 0.6667, 0.1636], ["Ga", 0.3333, 1.0, 0.1636], ["Ga", 0.1667, 0.1667, 0.1636], ["Ga", 0.3333, 0.5, 0.1636], ["Ga", 0.5, 0.8333, 0.1636], ["Ga", 0.5, 0.3333, 0.1636], ["Ga", 0.6667, 0.6667, 0.1636], ["Ga", 0.8333, 1.0, 0.1636], ["Ga", 0.6667, 0.1667, 0.1636], ["Ga", 0.8333, 0.5, 0.1636], ["Ga", 0.0, 0.8333, 0.1636], ["Ga", 1.0, 0.3333, 0.1636], ["N", 0.0, 0.5, 0.177], ["N", 0.1667, 0.8333, 0.177], ["N", 0.0, 0.0, 0.177], ["N", 0.1667, 0.3333, 0.177], ["N", 0.3333, 0.6667, 0.177], ["N", 0.3333, 0.1667, 0.177], ["N", 0.5, 0.5, 0.177], ["N", 0.6667, 0.8333, 0.177], ["N", 0.5, 0.0, 0.177], ["N", 0.6667, 0.3333, 0.177], ["N", 0.8333, 0.6667, 0.177], ["N", 0.8333, 0.1667, 0.177], ["Ga", 0.0, 0.5, 0.2181], ["Ga", 0.1667, 0.8333, 0.2181], ["Ga", 0.0, 0.0, 0.2181], ["Ga", 0.1667, 0.3333, 0.2181], ["Ga", 0.3333, 0.6667, 0.2181], ["Ga", 0.3333, 0.1667, 0.2181], ["Ga", 0.5, 0.5, 0.2181], ["Ga", 0.6667, 0.8333, 0.2181], ["Ga", 0.5, 0.0, 0.2181], ["Ga", 0.6667, 0.3333, 0.2181], ["Ga", 0.8333, 0.6667, 0.2181], ["Ga", 0.8333, 0.1667, 0.2181], ["N", 0.1667, 0.6667, 0.2315], ["N", 0.3333, 1.0, 0.2315], ["N", 0.1667, 0.1667, 0.2315], ["N", 0.3333, 0.5, 0.2315], ["N", 0.5, 0.8333, 0.2315], ["N", 0.5, 0.3333, 0.2315], ["N", 0.6667, 0.6667, 0.2315], ["N", 0.8333, 1.0, 0.2315], ["N", 0.6667, 0.1667, 0.2315], ["N", 0.8333, 0.5, 0.2315], ["N", 0.0, 0.8333, 0.2315], ["N", 1.0, 0.3333, 0.2315], ["H", 0.3333, 1.0, 0.2529], ["H", 0.1667, 0.1667, 0.2529], ["H", 0.3333, 0.5, 0.2529], ["H", 0.5, 0.8333, 0.2529], ["H", 0.6667, 0.6667, 0.2529], ["H", 0.6667, 0.1667, 0.2529], ["H", 0.8333, 0.5, 0.2529], ["H", 0.0, 0.8333, 0.2529], ["H", 1.0, 0.3333, 0.2529], ["O", 0.6531, 0.6184, 0.6677], ["O", 0.4341, 0.4729, 0.7949], ["Y", 0.6805, 0.7657, 0.7497], ["O", 0.4149, 0.9967, 0.8956], ["Y", 0.0297, 0.85, 0.9332], ["O", 0.8162, 0.1897, 0.6294], ["O", 0.2305, 0.1557, 0.7934], ["Ge", 0.3048, 0.0593, 0.704], ["O", 0.2725, 0.6879, 0.763], ["O", 0.9664, 0.3128, 0.8072], ["Y", 0.5614, 0.9387, 0.8768], ["O", 0.8303, 0.2081, 0.6942], ["O", 0.0989, 0.2186, 0.9118], ["O", 0.4423, 0.6092, 0.7398], ["Y", 0.2062, 0.1709, 0.875], ["O", 0.5702, 0.3335, 0.8049], ["O", 0.8647, 0.8482, 0.8768], ["O", 0.631, 0.931, 0.7292], ["O", 0.3219, 0.2009, 0.962], ["Ge", 0.7405, 0.017, 0.7001], ["Ge", 0.6084, 0.5051, 0.6986], ["O", 0.1609, 0.5138, 0.9032], ["O", 0.1338, 0.7799, 0.9012], ["Y", 0.384, 0.1156, 0.8199], ["Y", 0.5399, 0.6856, 0.9375], ["O", 0.7302, 0.264, 0.8625], ["Ge", 0.72, 0.3789, 0.8852], ["O", 0.6831, 0.8762, 0.9613], ["O", 0.2514, 0.1388, 0.7295], ["Y", 0.1488, 0.6828, 0.6568], ["O", 0.5628, 0.6499, 0.8623], ["O", 0.0439, 0.5133, 0.9588], ["O", 0.713, 0.6363, 0.7211], ["O", 0.9542, 0.4008, 0.743], ["Y", 0.3922, 0.8002, 0.7246], ["O", 0.5731, 0.3257, 0.9072], ["O", 0.2147, 0.0722, 0.9174], ["Ge", 0.6649, 0.494, 0.6427], ["O", 0.2113, 0.9789, 0.8542], ["O", 0.9759, 0.6453, 0.7947], ["Y", 0.8421, 0.8184, 0.6609], ["O", 0.2096, 0.0808, 0.6749], ["O", 0.5261, 0.7625, 0.7846], ["O", 0.4121, 0.2483, 0.856], ["Y", 0.4444, 0.1382, 0.9335], ["O", 0.209, 0.4179, 0.7679], ["Ge", 0.7181, 0.6753, 0.8782], ["O", 0.1462, 0.3111, 0.9611], ["O", 0.5013, 0.991, 0.6288], ["Y", 0.1649, 0.3015, 0.8103], ["O", 0.4967, 0.4529, 0.6273], ["Y", 0.3824, 0.8215, 0.807], ["Y", 0.2993, 0.3602, 0.7316], ["Ge", 0.5586, 0.4345, 0.7778], ["O", 0.1858, 0.8421, 0.9592], ["O", 0.8426, 0.798, 0.8228], ["O", 0.2972, 0.1303, 0.626], ["Y", 0.9985, 0.3453, 0.9282], ["O", 0.6985, 0.0427, 0.9122], ["O", 0.2757, 0.3854, 0.8519], ["Ge", 0.882, 0.9423, 0.8448], ["O", 0.4414, 0.7398, 0.9028], ["O", 0.2698, 0.5806, 0.8119], ["O", 0.0315, 0.5096, 0.6271], ["Y", 0.3037, 0.5845, 0.8691], ["O", 0.1915, 0.8513, 0.6247], ["O", 0.6662, 0.4073, 0.6762], ["O", 0.7037, 0.6098, 0.7806], ["O", 0.3695, 0.7739, 0.6776], ["Ge", 0.1634, 0.1743, 0.943], ["O", 0.8094, 0.642, 0.6267], ["Ge", 0.1511, 0.9671, 0.6438], ["O", 0.297, 0.9402, 0.7898], ["Y", 0.2243, 0.6863, 0.9337], ["O", 0.1195, 0.3221, 0.7011], ["O", 0.9279, 0.857, 0.7672], ["O", 0.4262, 0.4093, 0.6928], ["O", 0.0265, 0.0166, 0.96], ["O", 0.6252, 0.9794, 0.672], ["Ge", 0.9898, 0.364, 0.7107], ["O", 0.721, 0.5232, 0.8643], ["Ge", 0.4914, 0.8389, 0.6469], ["O", 0.3689, 0.6729, 0.9623], ["Ge", 0.6849, 0.0293, 0.9481], ["O", 0.7048, 0.656, 0.9141], ["O", 0.4663, 0.1242, 0.6888], ["Y", 0.504, 0.448, 0.8395], ["O", 0.3228, 0.792, 0.8556], ["Y", 0.001, 0.3276, 0.6508], ["O", 0.5106, 0.3789, 0.7442], ["O", 0.6344, 0.8205, 0.631], ["Ge", 0.2587, 0.8867, 0.8765], ["Ge", 0.8784, 0.7257, 0.7928], ["O", 0.0427, 0.815, 0.6665], ["O", 0.5221, 0.0074, 0.96], ["Y", 0.0605, 0.5095, 0.7809], ["Y", 0.6316, 0.1798, 0.6588], ["O", 0.7508, 0.9885, 0.8453], ["O", 0.8471, 0.947, 0.6963], ["O", 0.5337, 0.0291, 0.8269], ["O", 0.6653, 0.3441, 0.626], ["Y", 0.7623, 0.1779, 0.8262], ["O", 0.0368, 0.1007, 0.8419], ["O", 0.6229, 0.2928, 0.9632], ["O", 0.5439, 0.5214, 0.9613], ["O", 0.8504, 0.4401, 0.9109], ["Y", 0.1667, 0.9824, 0.7639], ["Y", 0.3176, 0.2998, 0.654], ["O", 0.8326, 0.1762, 0.9618], ["O", 0.1696, 0.3239, 0.6288], ["O", 0.0227, 0.4874, 0.6837], ["O", 0.34, 0.698, 0.628], ["Y", 0.7137, 0.4889, 0.9417], ["Ge", 0.3682, 0.5926, 0.7765], ["O", 0.2612, 0.9054, 0.723], ["O", 0.0038, 0.9761, 0.6288], ["O", 0.8724, 0.6877, 0.961]]}, "structure_after_r2scan": {"lattice_angstrom": [[9.567, 5.524, 0.0], [-9.567, 5.524, 0.0], [0.0, 0.0, 47.636]], "sites_fractional": [["Ga", 0.0005, 0.4996, 0.5893], ["Ga", 0.1673, 0.8324, 0.5865], ["Ga", 0.9964, 0.9971, 0.5893], ["Ga", 0.1635, 0.33, 0.5895], ["Ga", 0.3313, 0.6678, 0.5899], ["Ga", 0.328, 0.1597, 0.5879], ["Ga", 0.4962, 0.4943, 0.5887], ["Ga", 0.6574, 0.8291, 0.5919], ["Ga", 0.4952, 0.9963, 0.5896], ["Ga", 0.6643, 0.3318, 0.588], ["Ga", 0.8301, 0.6621, 0.5884], ["Ga", 0.8254, 0.1654, 0.5916], ["N", 0.1656, 0.6649, 0.5749], ["N", 0.3335, 0.9985, 0.5743], ["N", 0.1618, 0.1635, 0.5754], ["N", 0.3309, 0.4988, 0.5768], ["N", 0.4979, 0.8323, 0.5756], ["N", 0.4951, 0.3282, 0.575], ["N", 0.6623, 0.6651, 0.5766], ["N", 0.8276, 0.9971, 0.5781], ["N", 0.6615, 0.1637, 0.5759], ["N", 0.833, 0.4977, 0.5753], ["N", 0.9963, 0.8302, 0.5755], ["N", 0.9962, 0.3291, 0.5764], ["Ga", 0.1668, 0.6661, 0.5343], ["Ga", 0.3344, 0.0003, 0.5339], ["Ga", 0.1659, 0.1664, 0.5345], ["Ga", 0.3329, 0.5001, 0.5351], ["Ga", 0.5001, 0.8334, 0.5349], ["Ga", 0.4994, 0.3326, 0.5343], ["Ga", 0.6659, 0.6672, 0.5351], ["Ga", 0.832, 0.9997, 0.5358], ["Ga", 0.6661, 0.166, 0.5349], ["Ga", 0.8338, 0.4998, 0.5345], ["Ga", 0.9993, 0.833, 0.5344], ["Ga", 0.9992, 0.3324, 0.5352], ["N", 0.0, 0.5, 0.521], ["N", 0.1667, 0.8333, 0.521], ["N", 0.0, 0.0, 0.521], ["N", 0.1667, 0.3333, 0.521], ["N", 0.3333, 0.6667, 0.521], ["N", 0.3333, 0.1667, 0.521], ["N", 0.5, 0.5, 0.521], ["N", 0.6667, 0.8333, 0.521], ["N", 0.5, 0.0, 0.521], ["N", 0.6667, 0.3333, 0.521], ["N", 0.8333, 0.6667, 0.521], ["N", 0.8333, 0.1667, 0.521], ["Ga", 0.0, 0.5, 0.48], ["Ga", 0.1667, 0.8333, 0.48], ["Ga", 0.0, 0.0, 0.48], ["Ga", 0.1667, 0.3333, 0.48], ["Ga", 0.3333, 0.6667, 0.48], ["Ga", 0.3333, 0.1667, 0.48], ["Ga", 0.5, 0.5, 0.48], ["Ga", 0.6667, 0.8333, 0.48], ["Ga", 0.5, 0.0, 0.48], ["Ga", 0.6667, 0.3333, 0.48], ["Ga", 0.8333, 0.6667, 0.48], ["Ga", 0.8333, 0.1667, 0.48], ["N", 0.1667, 0.6667, 0.4665], ["N", 0.3333, 1.0, 0.4665], ["N", 0.1667, 0.1667, 0.4665], ["N", 0.3333, 0.5, 0.4665], ["N", 0.5, 0.8333, 0.4665], ["N", 0.5, 0.3333, 0.4665], ["N", 0.6667, 0.6667, 0.4665], ["N", 0.8333, 1.0, 0.4665], ["N", 0.6667, 0.1667, 0.4665], ["N", 0.8333, 0.5, 0.4665], ["N", 0.0, 0.8333, 0.4665], ["N", 1.0, 0.3333, 0.4665], ["Ga", 0.1667, 0.6667, 0.4254], ["Ga", 0.3333, 1.0, 0.4254], ["Ga", 0.1667, 0.1667, 0.4254], ["Ga", 0.3333, 0.5, 0.4254], ["Ga", 0.5, 0.8333, 0.4254], ["Ga", 0.5, 0.3333, 0.4254], ["Ga", 0.6667, 0.6667, 0.4254], ["Ga", 0.8333, 1.0, 0.4254], ["Ga", 0.6667, 0.1667, 0.4254], ["Ga", 0.8333, 0.5, 0.4254], ["Ga", 0.0, 0.8333, 0.4254], ["Ga", 1.0, 0.3333, 0.4254], ["N", 0.0, 0.5, 0.412], ["N", 0.1667, 0.8333, 0.412], ["N", 0.0, 0.0, 0.412], ["N", 0.1667, 0.3333, 0.412], ["N", 0.3333, 0.6667, 0.412], ["N", 0.3333, 0.1667, 0.412], ["N", 0.5, 0.5, 0.412], ["N", 0.6667, 0.8333, 0.412], ["N", 0.5, 0.0, 0.412], ["N", 0.6667, 0.3333, 0.412], ["N", 0.8333, 0.6667, 0.412], ["N", 0.8333, 0.1667, 0.412], ["Ga", 0.0, 0.5, 0.3709], ["Ga", 0.1667, 0.8333, 0.3709], ["Ga", 0.0, 0.0, 0.3709], ["Ga", 0.1667, 0.3333, 0.3709], ["Ga", 0.3333, 0.6667, 0.3709], ["Ga", 0.3333, 0.1667, 0.3709], ["Ga", 0.5, 0.5, 0.3709], ["Ga", 0.6667, 0.8333, 0.3709], ["Ga", 0.5, 0.0, 0.3709], ["Ga", 0.6667, 0.3333, 0.3709], ["Ga", 0.8333, 0.6667, 0.3709], ["Ga", 0.8333, 0.1667, 0.3709], ["N", 0.1667, 0.6667, 0.3575], ["N", 0.3333, 1.0, 0.3575], ["N", 0.1667, 0.1667, 0.3575], ["N", 0.3333, 0.5, 0.3575], ["N", 0.5, 0.8333, 0.3575], ["N", 0.5, 0.3333, 0.3575], ["N", 0.6667, 0.6667, 0.3575], ["N", 0.8333, 1.0, 0.3575], ["N", 0.6667, 0.1667, 0.3575], ["N", 0.8333, 0.5, 0.3575], ["N", 0.0, 0.8333, 0.3575], ["N", 1.0, 0.3333, 0.3575], ["H", 0.3333, 1.0, 0.3361], ["H", 0.1667, 0.1667, 0.3361], ["H", 0.3333, 0.5, 0.3361], ["H", 0.5, 0.8333, 0.3361], ["H", 0.6667, 0.6667, 0.3361], ["H", 0.6667, 0.1667, 0.3361], ["H", 0.8333, 0.5, 0.3361], ["H", 0.0, 0.8333, 0.3361], ["H", 1.0, 0.3333, 0.3361], ["Ga", 0.0068, 0.5044, 0.9971], ["Ga", 0.1718, 0.8365, 0.9981], ["Ga", 0.0053, 0.0045, 0.9997], ["Ga", 0.1681, 0.335, 0.9995], ["Ga", 0.338, 0.6671, 0.0002], ["Ga", 0.3342, 0.1755, 0.0005], ["Ga", 0.505, 0.5014, 0.9994], ["Ga", 0.6715, 0.8388, 0.0015], ["Ga", 0.5027, 0.0015, 0.0004], ["Ga", 0.6614, 0.3256, 0.0005], ["Ga", 0.8412, 0.6725, 0.9991], ["Ga", 0.8389, 0.1726, 0.0011], ["N", 0.1709, 0.6702, 0.0126], ["N", 0.3373, 0.0058, 0.012], ["N", 0.1669, 0.1693, 0.0142], ["N", 0.3366, 0.4995, 0.0131], ["N", 0.503, 0.836, 0.0139], ["N", 0.5015, 0.3361, 0.0145], ["N", 0.673, 0.6721, 0.013], ["N", 0.8394, 0.0048, 0.0133], ["N", 0.6693, 0.1648, 0.0143], ["N", 0.835, 0.499, 0.0114], ["N", 0.0067, 0.8384, 0.0129], ["N", 0.0036, 0.3387, 0.0131], ["Ga", 0.1667, 0.667, 0.0537], ["Ga", 0.3335, 0.0006, 0.0538], ["Ga", 0.1666, 0.1672, 0.0547], ["Ga", 0.3338, 0.4995, 0.0541], ["Ga", 0.5, 0.8336, 0.0547], ["Ga", 0.5, 0.3339, 0.0548], ["Ga", 0.6676, 0.667, 0.0542], ["Ga", 0.8347, 0.0009, 0.0545], ["Ga", 0.6669, 0.1664, 0.0548], ["Ga", 0.834, 0.4998, 0.0533], ["Ga", 0.0011, 0.8341, 0.054], ["Ga", 0.0009, 0.3349, 0.0541], ["N", 0.0, 0.5, 0.068], ["N", 0.1667, 0.8333, 0.068], ["N", 0.0, 0.0, 0.068], ["N", 0.1667, 0.3333, 0.068], ["N", 0.3333, 0.6667, 0.068], ["N", 0.3333, 0.1667, 0.068], ["N", 0.5, 0.5, 0.068], ["N", 0.6667, 0.8333, 0.068], ["N", 0.5, 0.0, 0.068], ["N", 0.6667, 0.3333, 0.068], ["N", 0.8333, 0.6667, 0.068], ["N", 0.8333, 0.1667, 0.068], ["Ga", 0.0, 0.5, 0.109], ["Ga", 0.1667, 0.8333, 0.109], ["Ga", 0.0, 0.0, 0.109], ["Ga", 0.1667, 0.3333, 0.109], ["Ga", 0.3333, 0.6667, 0.109], ["Ga", 0.3333, 0.1667, 0.109], ["Ga", 0.5, 0.5, 0.109], ["Ga", 0.6667, 0.8333, 0.109], ["Ga", 0.5, 0.0, 0.109], ["Ga", 0.6667, 0.3333, 0.109], ["Ga", 0.8333, 0.6667, 0.109], ["Ga", 0.8333, 0.1667, 0.109], ["N", 0.1667, 0.6667, 0.1225], ["N", 0.3333, 1.0, 0.1225], ["N", 0.1667, 0.1667, 0.1225], ["N", 0.3333, 0.5, 0.1225], ["N", 0.5, 0.8333, 0.1225], ["N", 0.5, 0.3333, 0.1225], ["N", 0.6667, 0.6667, 0.1225], ["N", 0.8333, 1.0, 0.1225], ["N", 0.6667, 0.1667, 0.1225], ["N", 0.8333, 0.5, 0.1225], ["N", 0.0, 0.8333, 0.1225], ["N", 1.0, 0.3333, 0.1225], ["Ga", 0.1667, 0.6667, 0.1636], ["Ga", 0.3333, 1.0, 0.1636], ["Ga", 0.1667, 0.1667, 0.1636], ["Ga", 0.3333, 0.5, 0.1636], ["Ga", 0.5, 0.8333, 0.1636], ["Ga", 0.5, 0.3333, 0.1636], ["Ga", 0.6667, 0.6667, 0.1636], ["Ga", 0.8333, 1.0, 0.1636], ["Ga", 0.6667, 0.1667, 0.1636], ["Ga", 0.8333, 0.5, 0.1636], ["Ga", 0.0, 0.8333, 0.1636], ["Ga", 1.0, 0.3333, 0.1636], ["N", 0.0, 0.5, 0.177], ["N", 0.1667, 0.8333, 0.177], ["N", 0.0, 0.0, 0.177], ["N", 0.1667, 0.3333, 0.177], ["N", 0.3333, 0.6667, 0.177], ["N", 0.3333, 0.1667, 0.177], ["N", 0.5, 0.5, 0.177], ["N", 0.6667, 0.8333, 0.177], ["N", 0.5, 0.0, 0.177], ["N", 0.6667, 0.3333, 0.177], ["N", 0.8333, 0.6667, 0.177], ["N", 0.8333, 0.1667, 0.177], ["Ga", 0.0, 0.5, 0.2181], ["Ga", 0.1667, 0.8333, 0.2181], ["Ga", 0.0, 0.0, 0.2181], ["Ga", 0.1667, 0.3333, 0.2181], ["Ga", 0.3333, 0.6667, 0.2181], ["Ga", 0.3333, 0.1667, 0.2181], ["Ga", 0.5, 0.5, 0.2181], ["Ga", 0.6667, 0.8333, 0.2181], ["Ga", 0.5, 0.0, 0.2181], ["Ga", 0.6667, 0.3333, 0.2181], ["Ga", 0.8333, 0.6667, 0.2181], ["Ga", 0.8333, 0.1667, 0.2181], ["N", 0.1667, 0.6667, 0.2315], ["N", 0.3333, 1.0, 0.2315], ["N", 0.1667, 0.1667, 0.2315], ["N", 0.3333, 0.5, 0.2315], ["N", 0.5, 0.8333, 0.2315], ["N", 0.5, 0.3333, 0.2315], ["N", 0.6667, 0.6667, 0.2315], ["N", 0.8333, 1.0, 0.2315], ["N", 0.6667, 0.1667, 0.2315], ["N", 0.8333, 0.5, 0.2315], ["N", 0.0, 0.8333, 0.2315], ["N", 1.0, 0.3333, 0.2315], ["H", 0.3333, 1.0, 0.2529], ["H", 0.1667, 0.1667, 0.2529], ["H", 0.3333, 0.5, 0.2529], ["H", 0.5, 0.8333, 0.2529], ["H", 0.6667, 0.6667, 0.2529], ["H", 0.6667, 0.1667, 0.2529], ["H", 0.8333, 0.5, 0.2529], ["H", 0.0, 0.8333, 0.2529], ["H", 1.0, 0.3333, 0.2529], ["O", 0.6503, 0.6199, 0.6685], ["O", 0.4183, 0.4655, 0.7924], ["Y", 0.667, 0.7648, 0.751], ["O", 0.4091, 0.9884, 0.8959], ["Y", 0.0252, 0.847, 0.9332], ["O", 0.8136, 0.1885, 0.6297], ["O", 0.2179, 0.15, 0.7935], ["Ge", 0.2946, 0.0579, 0.7041], ["O", 0.2565, 0.6827, 0.7626], ["O", 0.9544, 0.3055, 0.8069], ["Y", 0.5507, 0.9233, 0.8768], ["O", 0.8143, 0.2065, 0.6947], ["O", 0.0974, 0.2179, 0.9117], ["O", 0.4272, 0.606, 0.7395], ["Y", 0.2042, 0.1695, 0.8744], ["O", 0.5557, 0.3279, 0.8024], ["O", 0.8553, 0.8399, 0.8774], ["O", 0.623, 0.9287, 0.7293], ["O", 0.3179, 0.1959, 0.9619], ["Ge", 0.7319, 0.0163, 0.7001], ["Ge", 0.5959, 0.5051, 0.6998], ["O", 0.1482, 0.5066, 0.9028], ["O", 0.127, 0.7762, 0.9011], ["Y", 0.3782, 0.114, 0.8188], ["Y", 0.5297, 0.6775, 0.9373], ["O", 0.7173, 0.2549, 0.8622], ["Ge", 0.7071, 0.3709, 0.8847], ["O", 0.6759, 0.8667, 0.9617], ["O", 0.2435, 0.1386, 0.7299], ["Y", 0.1412, 0.6824, 0.6571], ["O", 0.555, 0.6468, 0.8614], ["O", 0.0369, 0.5075, 0.9587], ["O", 0.701, 0.6405, 0.7217], ["O", 0.9349, 0.3995, 0.7429], ["Y", 0.3819, 0.7984, 0.7244], ["O", 0.5617, 0.3175, 0.9072], ["O", 0.2101, 0.0684, 0.9171], ["Ge", 0.6605, 0.4954, 0.6437], ["O", 0.2094, 0.9788, 0.8543], ["O", 0.9661, 0.6445, 0.7943], ["Y", 0.8371, 0.8207, 0.661], ["O", 0.2022, 0.0828, 0.675], ["O", 0.5099, 0.7569, 0.7844], ["O", 0.4099, 0.2506, 0.8546], ["Y", 0.4383, 0.1311, 0.9336], ["O", 0.1905, 0.411, 0.7669], ["Ge", 0.7074, 0.6672, 0.8778], ["O", 0.1426, 0.3072, 0.9612], ["O", 0.4972, 0.9908, 0.6289], ["Y", 0.154, 0.2977, 0.8096], ["O", 0.4941, 0.4549, 0.6274], ["Y", 0.3672, 0.8157, 0.8067], ["Y", 0.2835, 0.3578, 0.7306], ["Ge", 0.5472, 0.4313, 0.7756], ["O", 0.1812, 0.8375, 0.9592], ["O", 0.8361, 0.7923, 0.8238], ["O", 0.2952, 0.1298, 0.6263], ["Y", 0.9916, 0.3391, 0.9283], ["O", 0.6874, 0.0212, 0.9121], ["O", 0.2683, 0.382, 0.8509], ["Ge", 0.8742, 0.9364, 0.8457], ["O", 0.426, 0.7266, 0.9027], ["O", 0.2547, 0.5723, 0.8114], ["O", 0.0291, 0.5096, 0.6273], ["Y", 0.2884, 0.5756, 0.8686], ["O", 0.1851, 0.8501, 0.625], ["O", 0.6501, 0.4035, 0.6774], ["O", 0.6885, 0.6064, 0.782], ["O", 0.3607, 0.7716, 0.6778], ["Ge", 0.1601, 0.1711, 0.9428], ["O", 0.8062, 0.642, 0.6272], ["Ge", 0.1464, 0.9675, 0.644], ["O", 0.288, 0.9383, 0.7889], ["Y", 0.216, 0.6802, 0.9333], ["O", 0.1026, 0.3203, 0.7019], ["O", 0.9126, 0.8547, 0.7677], ["O", 0.4138, 0.4166, 0.6922], ["O", 0.0239, 0.0136, 0.9601], ["O", 0.6149, 0.977, 0.6723], ["Ge", 0.9727, 0.3631, 0.7108], ["O", 0.7089, 0.5149, 0.8638], ["Ge", 0.4861, 0.8383, 0.647], ["O", 0.3612, 0.6695, 0.9622], ["Ge", 0.6788, 0.0191, 0.948], ["O", 0.6886, 0.6436, 0.9136], ["O", 0.456, 0.1208, 0.689], ["Y", 0.4949, 0.4477, 0.8373], ["O", 0.3128, 0.7858, 0.8554], ["Y", 0.9971, 0.3281, 0.651], ["O", 0.5072, 0.3832, 0.7412], ["O", 0.6318, 0.8218, 0.6313], ["Ge", 0.2526, 0.883, 0.8765], ["Ge", 0.866, 0.7219, 0.7929], ["O", 0.0383, 0.8167, 0.6671], ["O", 0.5189, 0.0036, 0.9602], ["Y", 0.0446, 0.503, 0.7808], ["Y", 0.6232, 0.1788, 0.6593], ["O", 0.7414, 0.9806, 0.846], ["O", 0.8439, 0.9539, 0.6953], ["O", 0.5237, 0.0224, 0.8255], ["O", 0.6627, 0.3458, 0.6269], ["Y", 0.7516, 0.1684, 0.8263], ["O", 0.0277, 0.0958, 0.8431], ["O", 0.619, 0.2897, 0.9632], ["O", 0.5382, 0.5176, 0.9616], ["O", 0.8388, 0.4317, 0.9103], ["Y", 0.1537, 0.9778, 0.7638], ["Y", 0.3159, 0.3019, 0.6535], ["O", 0.8266, 0.168, 0.9613], ["O", 0.165, 0.3229, 0.6288], ["O", 0.0099, 0.4863, 0.6838], ["O", 0.3373, 0.6973, 0.6281], ["Y", 0.7067, 0.4841, 0.9413], ["Ge", 0.3508, 0.5867, 0.7756], ["O", 0.2509, 0.9036, 0.723], ["O", 0.9998, 0.9758, 0.6286], ["O", 0.8667, 0.6829, 0.9607]]}, "definitions": "The barrier for holes is the channel's valence edge less the insulator's, and that for electrons is the insulator's conduction edge less the channel's. By our own rule, the glass's valence edge passes over one filled level for every 20 anions, which in oxides usually puts it 0.2 to 0.7 eV under the highest, and with nitrogen can put it further. Its conduction edge passes over up to as many empty levels that are spread over fewer than ten atoms.", "run_times": ["r²SCAN and HSE06 on the channel's crystal (4 atoms): 11 s on 16 vCPUs (Intel Xeon).", "melt, quench and vibrations of the glass with PET-MAD, 6 runs (108 atoms): 858 to 2,234 s each on 4 vCPUs (AMD EPYC, Intel Xeon).", "r²SCAN relaxation of the glass in the DFT code, 6 runs (108 atoms): 226 to 385 s each on 16 vCPUs (AMD EPYC, Intel Xeon).", "levels of the glass in the DFT code, once with HSE06 and twice with dielectric-dependent PBE0, 6 runs (108 atoms): 315 to 548 s each on 16 vCPUs (AMD EPYC).", "melt and quench of the insulator on the channel with PET-MAD, 10 runs (285 atoms): 666 to 1,454 s each on 16 vCPUs (AMD EPYC, Intel Xeon).", "r²SCAN relaxation of the stack in the DFT code, 10 runs (375 atoms): 498 to 761 s each on 16 vCPUs (AMD EPYC, Intel Xeon)."]}